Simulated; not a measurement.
{"formula": "Rb3SbO4", "space_group": "I-42m", "property": "spin–orbit splittings at the band edges", "method": {"name": "r²SCAN with spin–orbit coupling", "program": "dft", "known_error": "In our tests on 11 semiconductors with no atom heavier than tellurium, r²SCAN's split-off energies were typically 5% under the measured ones (in Carrier and Wei, arXiv:cond-mat/0403409), while its gaps are usually too narrow, and its spin splittings have had only one test against measurement (Sakano et al., arXiv:1205.3005)."}, "notes": ["The bands, and so the gap, were made self-consistent with spin–orbit coupling, with no atom moved.", "Coordinates of k are in the reciprocal axes of the conventional cell.", "The remaining notes are on the crystal's structure and ground state.", "The gap in r²SCAN+rVV10 is typically 20 to 30% too narrow, by our tests."], "caution": "The crystal's structure or ground state is in some doubt; see the notes after the results.", "structure": {"cell": {"a": 5.95, "c": 10.925}, "sites": [["Rb", "2a", 0, 0, 0], ["Rb", "4d", 0, 0.5, 0.25], ["Sb", "2b", 0, 0, 0.5], ["O", "8i", 0.1845, 0.1845, 0.4019]], "relaxed_in": "r²SCAN+rVV10", "starting_structure": "a calculated one, made by putting other elements into a structure from the Materials Project or the Crystallography Open Database and relaxing it with the learned potential PET-OMat"}, "values": {"r²SCAN_gap_without_the_coupling_eV": 3.05, "r²SCAN_gap_with_the_coupling_eV": 3.05, "valence_top_at": "zone-boundary point k = (0, 0, 1)", "conduction_bottom_at": "Γ", "valence_spin_splitting_meV": 0, "valence_spin_splitting_coefficient_α_eV_Å": "under 0.05", "conduction_spin_splitting_meV": 0, "conduction_spin_splitting_coefficient_α_eV_Å": "under 0.05"}, "ground_state": {"method": "r²SCAN+rVV10", "program": "dft", "energy_above_hull_meV_per_atom": 61, "magnetic_order": "none"}, "notes_on_the_results": {"notes": ["Without the coupling, the valence edge at the zone-boundary point k = (0, 0, 1) has three levels within 174 meV. With it, the second pair of levels there lies 170 meV lower than the first, and the third 177 meV lower. The closest fit to one threefold level has a split-off energy of 10 meV. That doesn't count as a value, since unrelated levels can fit so small an energy by chance.", "Without the coupling, the conduction edge isn't a threefold level that lies clear of the other bands, so it gets no split-off energy.", "Spins at the valence edge: the band's two branches lie within 1 meV of each other. Near the zone-boundary point k = (0, 0, 1) they have no splitting that is linear in k, or one with a coefficient under 0.05 eV Å. The fit gives about 0.023, which is too small to be resolved here.", "Spins at the conduction edge: the band's two branches lie within 1 meV of each other. Near Γ they have no splitting that is linear in k, or one with a coefficient under 0.05 eV Å.", "The remaining notes are on the crystal's structure and ground state.", "The crystal lies 61 meV per atom above another structure of this formula, one from Alexandria in space group Pnma."]}, "run_times": {"this_property": ["r²SCAN single point, 2 runs (8 atoms): 6 s (75 k-points) and 10 s (200 k-points) on 4 vCPUs (Intel Xeon).", "r²SCAN single point with band energies, 3 runs (8 atoms, 75 k-points): from 8 s (bands at 13 k-points) to 13 s (bands at 49 k-points) on 4 vCPUs (Intel Xeon), summing to 29 s.", "r²SCAN+SOC single point with band energies (8 atoms, 75 k-points, with a search for the band edges over many further k-points): 29 s on 16 vCPUs (Intel Xeon).", "Together these used 11 vCPU-minutes."]}}